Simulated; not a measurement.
{"formula": "Cu3Mg2SbO6", "space_group": "R-3c", "property": "infrared spectrum", "method": {"name": "r²SCAN, from the harmonic vibrations at Γ and the Born charges", "program": "dft", "known_error": "In our tests of r²SCAN on 200 measured infrared and Raman lines of 41 crystals, half of the frequencies were within 1.6% and nine in ten within 7%, soft ones worst, but no intensity was compared with a measurement."}, "notes": ["By symmetry, the optical modes are 5A1g + 11Eg, seen in Raman spectra alone; 6A2u + 12Eu, seen in infrared spectra alone; and 6A1u + 6A2g, seen in neither.", "Only a few kinds of bond are examined in naming a mode's motion, so it may also stretch others.", "The lines are at their harmonic, transverse frequencies. Stability away from Γ wasn't calculated. Intensities are areas, averaged over directions and for a mole of the formula as it's written. A relative one has the largest as 100, and is null where symmetry forbids the line. Brackets give the direction of the field that is absorbed. Only the main shares of the kinetic energy are given.", "The values leave out spin–orbit coupling.", "The remaining notes are on the crystal's structure and ground state.", "r²SCAN puts Cu's and Ag's filled d levels too high, so such a compound's gap is typically 0.8 to 1.5 eV too narrow, and can close."], "values": {"infrared_active_lines": 18, "strongest_line_cm-1": 651, "its_intensity_km_per_mol": 2022, "total_intensity_km_per_mol": 5733, "highest_polar_longitudinal_frequency_cm-1": 774, "lines": [{"frequency_cm-1": 54, "symmetry": "Eu (⊥ c)", "relative_intensity": 0, "raman_active": false, "kinetic_energy": "Sb 45%, O 33%, Mg 18%"}, {"frequency_cm-1": 75, "symmetry": "A1g", "relative_intensity": null, "raman_active": true, "kinetic_energy": "Cu 95%"}, {"frequency_cm-1": 82, "symmetry": "A2u (∥ c)", "relative_intensity": 0, "raman_active": false, "kinetic_energy": "Cu 93%"}, {"frequency_cm-1": 83, "symmetry": "A1u", "relative_intensity": null, "raman_active": false, "kinetic_energy": "Cu 97%"}, {"frequency_cm-1": 87, "symmetry": "Eu (⊥ c)", "relative_intensity": 0, "raman_active": false, "kinetic_energy": "Cu 95%"}, {"frequency_cm-1": 89, "symmetry": "Eg", "relative_intensity": null, "raman_active": true, "kinetic_energy": "Cu 100%"}, {"frequency_cm-1": 91, "symmetry": "A2g", "relative_intensity": null, "raman_active": false, "kinetic_energy": "Cu 98%"}, {"frequency_cm-1": 106, "symmetry": "Eg", "relative_intensity": null, "raman_active": true, "kinetic_energy": "Cu 98%"}, {"frequency_cm-1": 140, "symmetry": "Eu (⊥ c)", "relative_intensity": 0, "raman_active": false, "kinetic_energy": "Cu 58%, Sb 25%"}, {"frequency_cm-1": 177, "symmetry": "A1u", "relative_intensity": null, "raman_active": false, "kinetic_energy": "Sb 75%, Mg 16%"}, {"frequency_cm-1": 192, "symmetry": "A2u (∥ c)", "relative_intensity": 0, "raman_active": false, "kinetic_energy": "Sb 46%, Mg 38%"}, {"frequency_cm-1": 208, "symmetry": "Eg", "relative_intensity": null, "raman_active": true, "kinetic_energy": "Cu 75%, O 23%"}, {"frequency_cm-1": 208, "symmetry": "Eu (⊥ c)", "relative_intensity": 0, "raman_active": false, "kinetic_energy": "Cu 75%, O 21%"}, {"frequency_cm-1": 209, "symmetry": "A2g", "relative_intensity": null, "raman_active": false, "kinetic_energy": "Mg 79%, O 19%"}, {"frequency_cm-1": 215, "symmetry": "A1g", "relative_intensity": null, "raman_active": true, "kinetic_energy": "Mg 82%"}, {"frequency_cm-1": 244, "symmetry": "A2g", "relative_intensity": null, "raman_active": false, "kinetic_energy": "Cu 85%"}, {"frequency_cm-1": 273, "symmetry": "A1u", "relative_intensity": null, "raman_active": false, "kinetic_energy": "Mg 70%, O 17%"}, {"frequency_cm-1": 337, "symmetry": "Eu (⊥ c)", "relative_intensity": 0, "raman_active": false, "kinetic_energy": "O 36%, Mg 32%, Sb 31%"}, {"frequency_cm-1": 341, "symmetry": "Eu (⊥ c)", "relative_intensity": 0, "raman_active": false, "kinetic_energy": "Sb 36%, Mg 32%, O 31%"}, {"frequency_cm-1": 347, "symmetry": "A2g", "relative_intensity": null, "raman_active": false, "kinetic_energy": "O 81%, Mg 19%"}, {"frequency_cm-1": 350, "symmetry": "Eg", "relative_intensity": null, "raman_active": true, "kinetic_energy": "O 96%"}, {"frequency_cm-1": 356, "symmetry": "A1g", "relative_intensity": null, "raman_active": true, "kinetic_energy": "O 84%, Mg 16%"}, {"frequency_cm-1": 367, "symmetry": "A2u (∥ c)", "relative_intensity": 7, "raman_active": false, "kinetic_energy": "Mg 45%, Cu 37%, Sb 15%"}, {"frequency_cm-1": 368, "symmetry": "Eg", "relative_intensity": null, "raman_active": true, "kinetic_energy": "O 74%, Mg 23%"}, {"frequency_cm-1": 393, "symmetry": "Eg", "relative_intensity": null, "raman_active": true, "kinetic_energy": "Mg 95%"}, {"frequency_cm-1": 397, "symmetry": "Eu (⊥ c)", "relative_intensity": 18, "raman_active": false, "kinetic_energy": "O 53%, Mg 46%"}, {"frequency_cm-1": 405, "symmetry": "Eg", "relative_intensity": null, "raman_active": true, "kinetic_energy": "Mg 74%, O 19%"}, {"frequency_cm-1": 405, "symmetry": "Eu (⊥ c)", "relative_intensity": 52, "raman_active": false, "kinetic_energy": "O 52%, Mg 45%"}, {"frequency_cm-1": 413, "symmetry": "A2u (∥ c)", "relative_intensity": 0, "raman_active": false, "kinetic_energy": "O 99%"}, {"frequency_cm-1": 419, "symmetry": "A1u", "relative_intensity": null, "raman_active": false, "kinetic_energy": "O 99%"}, {"frequency_cm-1": 448, "symmetry": "Eu (⊥ c)", "relative_intensity": 49, "raman_active": false, "kinetic_energy": "O 82%"}, {"frequency_cm-1": 484, "symmetry": "Eu (⊥ c)", "relative_intensity": 44, "raman_active": false, "kinetic_energy": "O 73%"}, {"frequency_cm-1": 503, "symmetry": "Eg", "relative_intensity": null, "raman_active": true, "kinetic_energy": "O 99%"}, {"frequency_cm-1": 504, "symmetry": "A1u", "relative_intensity": null, "raman_active": false, "kinetic_energy": "O 93%"}, {"frequency_cm-1": 516, "symmetry": "Eg", "relative_intensity": null, "raman_active": true, "kinetic_energy": "O 99%"}, {"frequency_cm-1": 518, "symmetry": "A2u (∥ c)", "relative_intensity": 4, "raman_active": false, "kinetic_energy": "O 89%"}, {"frequency_cm-1": 543, "symmetry": "A1g", "relative_intensity": null, "raman_active": true, "kinetic_energy": "O 100%"}, {"frequency_cm-1": 557, "symmetry": "A2g", "relative_intensity": null, "raman_active": false, "kinetic_energy": "O 97%"}, {"frequency_cm-1": 614, "symmetry": "Eg", "relative_intensity": null, "raman_active": true, "kinetic_energy": "O 99%", "motion": "stretches Cu–O"}, {"frequency_cm-1": 651, "symmetry": "A2u (∥ c)", "relative_intensity": 100, "raman_active": false, "kinetic_energy": "O 81%", "motion": "stretches Cu–O"}, {"frequency_cm-1": 651, "symmetry": "Eg", "relative_intensity": null, "raman_active": true, "kinetic_energy": "O 84%, Cu 15%", "motion": "stretches Cu–O"}, {"frequency_cm-1": 668, "symmetry": "Eu (⊥ c)", "relative_intensity": 2, "raman_active": false, "kinetic_energy": "O 97%", "motion": "stretches Cu–O"}, {"frequency_cm-1": 695, "symmetry": "Eu (⊥ c)", "relative_intensity": 6, "raman_active": false, "kinetic_energy": "O 88%", "motion": "stretches Cu–O"}, {"frequency_cm-1": 714, "symmetry": "A1g", "relative_intensity": null, "raman_active": true, "kinetic_energy": "O 100%", "motion": "stretches Cu–O"}, {"frequency_cm-1": 743, "symmetry": "A1u", "relative_intensity": null, "raman_active": false, "kinetic_energy": "O 84%", "motion": "stretches Cu–O"}, {"frequency_cm-1": 754, "symmetry": "A2g", "relative_intensity": null, "raman_active": false, "kinetic_energy": "O 88%", "motion": "stretches Cu–O"}]}, "structure": {"cell": {"a": 5.351, "c": 34.383}, "sites": [["Cu", "18e", 0.3482, 0, 0.25], ["Mg", "12c", 0, 0, 0.1671], ["Sb", "6b", 0, 0, 0], ["O", "36f", 0.0012, 0.3203, 0.5299]], "relaxed_in": "r²SCAN", "starting_structure": "a calculated one from the Open Quantum Materials Database"}, "ground_state": {"method": "r²SCAN", "program": "dft", "energy_above_hull_meV_per_atom": 0, "magnetic_order": "none"}, "notes_on_the_results": {"notes": ["The Born charges, as means over directions and each element's atoms, are 0.87 for Cu, 2.11 for Mg, 4.51 for Sb and −1.89 for O. A line's dipole needn't follow from the mean Born charges, since their principal values run from 0.51 to 1.47 for Cu and from −2.27 to −1.51 for O."]}, "run_times": {"this_property": ["r²SCAN DFPT Γ-point phonons, permittivity and Born charges with their ground state (24 atoms, 100 k-points, further k-points of its own for the field's response): 13 min on 4 vCPUs (Intel Xeon Platinum 8488C)."]}}